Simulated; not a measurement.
{"formula": "Y4IrPd3", "space_group": "P4/mmm", "property": "optical response and colour of a metal", "method": {"name": "r²SCAN", "program": "dft", "known_error": "In our tests on 21 metals, its reflectance near 633 nm missed the measured one by 4 percentage points in the median, but by 19 to 28 in copper, TiN and AuAl₂, and in an earlier test by 38 in VN."}, "notes": ["The spectrum is that of independent particles, without local fields or spin–orbit coupling. The free electrons' damping isn't calculated, but taken as 0.1 eV. The transitions between bands are smeared by 0.1 eV, and their lifetimes, which would smooth peaks and dips, are left out.", "A reflectance is a flat surface's at normal incidence, and the colour is that of its mirror reflection in daylight. They and ε are means over polarisations. The film is free-standing and has that mean ε, and the sunlight is AM1.5G. The sphere is far smaller than the wavelength, and a value for a range is a mean over photon energy.", "The lowest plasmon is taken as the first energy at which ε₁ rises through zero with an ε₂ under 2, or under 5 if that zero is sharp. The strongest peak of energy loss can lie far higher. Over 8 eV ε₁ often grazes zero, so the plasmon can be many eV wide, and another zero could have counted. Its energy hasn't been tested against measurement."], "structure": {"cell": {"a": 3.467, "c": 13.992}, "sites": [["Y", "2g", 0, 0, 0.1192], ["Y", "2g", 0, 0, 0.3733], ["Ir", "1c", 0.5, 0.5, 0], ["Pd", "1d", 0.5, 0.5, 0.5], ["Pd", "2h", 0.5, 0.5, 0.2488]], "relaxed_in": "r²SCAN", "starting_structure": "a calculated one from the Alexandria database"}, "values": {"unscreened_plasma_energy_of_free_electrons_eV": 5.7, "least_unscreened_plasma_energy_over_polarisations_eV": 5.26, "polarisation_of_plasmon_and_onset": "across c", "lowest_plasmon_eV": 11.2, "interband_onset_eV": null, "reflectance_percent": {"450 nm": 35, "550 nm": 47, "633 nm": 57, "650 nm": 59}, "permittivity_at_633_nm": {"ε1": -5.7, "ε2": 9.3}, "interband_ε2": {"0.5 eV": 38, "0.75 eV": 13, "1 eV": 12, "1.25 eV": 14, "1.5 eV": 13, "2 eV": 8.6, "3 eV": 6.4, "5 eV": 10}, "plasmonic_quality_−ε1/ε2_at_633_nm": 0.62, "colour_CIELAB": {"L*": 75, "a*": 4, "b*": 14, "C*": 15}, "sunlight_absorbed_by_an_opaque_piece_percent": 39, "daylight_through_a_10_nm_film_percent": 46, "width_of_hyperbolic_range_eV": 0.0, "absorption_of_a_small_sphere_in_water_um2_per_um3": {"400 to 700 nm": 29, "700 to 1350 nm": 7.2}, "mean_interband_ε2_from_800_to_2500_nm": 15}, "ground_state": {"method": "r²SCAN", "program": "dft", "energy_above_hull_meV_per_atom": 29, "magnetic_order": "none"}, "notes_on_the_results": {"notes": ["The free electrons' plasma energy is 5.70 eV (5.9 across c and 5.3 along c). The plasmon is given for light polarised across c, where the crystal conducts best. That polarisation's ε₁ first rises through zero at 2.66 eV, but with an ε₂ of 7.2 that is too damped to count as a plasmon. The lowest zero that is sharp, or has little loss, is the plasmon at 11.20 eV.", "Up to 8 eV, the mean ε₂ of the transitions between bands has a local peak of 11 at 4.7 eV. For light polarised across c, the ε₂ of the transitions between bands is already over 1 at 0.3 eV, the lowest energy that is looked at, so no onset is given. A clear window, in which it stays under 1 just above the plasmon, is looked for only where the plasmon lies under 5 eV.", "At 633 nm, depending on the polarisation, it reflects 56% across c and 60% along c, a contrast of 3 points by the unrounded values.", "Between 0.5 and 5 eV, a small sphere of it in water absorbs with its most prominent peak at 2.60 eV, where its cross-section for each volume is 34 μm² per μm³ and ε is −1.1 + 6.5i for the polarisation that absorbs most. By 5 eV that cross-section has risen further, to 43. The sphere's plasmon needs ε₁ near −3.5 and a small ε₂.", "From 4.81 eV to 4.96 eV, ε₁ is negative for one polarisation and positive for another, and that is the widest of several such stretches. But to count as hyperbolic it has to be larger in size than ε₂ in both, and no such range is 0.05 eV wide. Within that stretch it comes nearest at 4.88 eV, where ε is 2.1 + 10i across c and −0.62 + 11i along c."]}, "run_times": {"this_property": ["r²SCAN single point with independent-particle optics (8 atoms, 392 k-points, 151 bands, k·p interpolation between the k-points): 2.1 min on 4 vCPUs (AMD EPYC)."]}}